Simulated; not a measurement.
{"formula": "CsTbSiS4", "space_group": "P2_12_12_1", "property": "Bader charges", "method": {"name": "r²SCAN+rVV10, with Bader's analysis of the density", "program": "our DFT code", "known_error": "In our tests on ten compounds of lanthanides with 4f in the core, our DFT code's charge on the lanthanide was 0.03 to 0.08 e higher than VASP's, and no other element's differed by more."}, "notes": ["A Bader charge is not an oxidation state: in a salt it's usually smaller, and in an alloy it also counts how the atoms share the space.", "Our own script averages the atoms' charges, and gives any maximum of the density on a bond between two like atoms of a non-metal or metalloid to those atoms.", "The remaining notes are on the crystal's structure and ground state.", "Tb is calculated as trivalent, with its 4f electrons held in the core, so their moment and levels are left out. Its PAW file is pslibrary's, regenerated with an added f projector that was set by agreement with VASP.", "The gap in r²SCAN+rVV10 is usually too narrow, but the 4f levels that are left out, above all Pr's and Tb's, can really lie inside a wide gap, and make the real one narrower still."], "structure": {"cell": {"a": 6.318, "b": 6.667, "c": 17.575}, "sites": [["Cs", "4a", -0.0016, 0.01, 0.0315], ["Tb", "4a", 0.2072, 0.5177, 0.7281], ["Si", "4a", 0.2102, 0.0196, 0.3337], ["S", "4a", 0.0547, 0.5153, 0.0945], ["S", "4a", 0.0666, 0.7477, 0.8544], ["S", "4a", 0.1043, 0.246, 0.8456], ["S", "4a", 0.111, 0.0722, 0.2202]], "relaxed_in": "r²SCAN+rVV10", "starting_structure": "a measured one from the Crystallography Open Database"}, "values": {"mean_charges_e": {"Cs": 0.84, "Tb": 1.99, "Si": 2.71, "S": -1.38}, "mean_basin_volumes_Å3": {"Cs": 38.0, "Tb": 16.2, "Si": 5.3, "S": 31.3}}, "ground_state": {"method": "r²SCAN+rVV10", "program": "our DFT code", "energy_above_hull_meV_per_atom": 0, "magnetic_order_without_4f_moments": "none"}, "run_times": {"this_property": ["Our DFT code, r²SCAN+rVV10 single point with Bader charges (28 atoms, 60 k-points): 31 s on 16 vCPUs (AMD EPYC)."]}}